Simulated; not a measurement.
{"formula": "TiIr4Zn2Sn", "space_group": "P4/mmm", "property": "Bader charges", "method": {"name": "r²SCAN, with Bader's analysis of the density", "program": "our DFT code", "known_error": "In our tests on over 100 crystals, our DFT code's and VASP's mean charges of an element differed by 0.01 e in the median, and by about 0.3 e at most, in perchlorates, where our DFT code's match a calculation with all the electrons."}, "notes": ["Sites are numbered by element in the order of the structure's list, and are given only where an element's atoms differ by 0.05 e or more.", "A Bader charge is not an oxidation state: in a salt it's usually smaller, and in an alloy it also counts how the atoms share the space.", "Our own script averages the atoms' charges, and gives any maximum of the density on a bond between two like atoms of a non-metal or metalloid to those atoms.", "Electrons between the atoms, as in an electride, count as an atom's unless the density has a maximum there.", "The values leave out spin–orbit coupling."], "structure": {"cell": {"a": 4.237, "c": 6.535}, "sites": [["Ti", "1a", 0, 0, 0], ["Ir", "4i", 0, 0.5, 0.2426], ["Zn", "1b", 0, 0, 0.5], ["Zn", "1c", 0.5, 0.5, 0], ["Sn", "1d", 0.5, 0.5, 0.5]], "relaxed_in": "r²SCAN", "starting_structure": "a calculated one from the Open Quantum Materials Database"}, "values": {"mean_charges_e": {"Ti": 1.64, "Ir": -0.96, "Zn": 0.59, "Sn": 1.01}, "charges_of_unlike_sites_e": {"Zn1": 0.62, "Zn2": 0.55}, "mean_basin_volumes_Å3": {"Ti": 8.5, "Ir": 18.8, "Zn": 10.1, "Sn": 13.4}}, "ground_state": {"method": "r²SCAN", "program": "our DFT code", "energy_above_hull_meV_per_atom": 60, "magnetic_order": "none"}, "run_times": {"this_property": ["Our DFT code, r²SCAN single point with Bader charges (8 atoms, 720 k-points): 31 s on 4 vCPUs (Intel Xeon)."]}}